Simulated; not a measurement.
{"series": "A radical breaks one of a surface atom's bonds (the etchant: X; the surface: Si(100)-(2×1), with one H on each dimer atom; the site: 1; the bond: to *Si (a back bond); the atom's end groups: X; the atom's bonds to the solid: 3; the atom that the radical attacks: the reacting one)", "what_changes": "the halogen X", "about": "These values are gathered from the members' own records, and the series may have further members that aren't given here. A pair of members is compared in the methods that have both. The methods disagree on it if two put it in opposite orders, each by more than any stated margin, and it's otherwise too close to tell if one is within that margin. Signs are counted likewise. A percentage is null where the mean size is within the margin. Agreement between methods doesn't show that they're right.", "quantities": [{"quantity": "the reaction energy, in eV", "methods_and_checks": [{"for": ["F"], "about": "Plane-wave PAW DFT on slabs in the DFT code, with no zero-point terms. A learned potential proposed the structures, r²SCAN+rVV10 converged them, and any other method is a single point on those. For five abstractions of H from silanes and germane by H or Br atoms in the gas, whose measured activation energies are 0.03 to 0.22 eV, r²SCAN+rVV10 and HSE06-D3(BJ) gave no barrier, and CCSD(T) on r²SCAN+rVV10's paths was 67% too low, so all missed our mark. The highest step of one atom's removal didn't predict the measured activation energies of eight whole etches of Si and SiO₂, and missed our mark. Three of those, all by halogens or their atoms, had a stage for which no path to a stable product was found, and the other five were off by 0.8 eV on average (about 80%). RPBE has no dispersion term, so can put a state that dispersion binds, as it does a large adsorbed molecule, far too high. The methods' agreement is therefore also counted without it."}, {"for": ["Cl"], "about": "Plane-wave PAW DFT on slabs in the DFT code, with no zero-point terms. A learned potential proposed the structures, r²SCAN+rVV10 converged them, and any other method is a single point on those. For five abstractions of H from silanes and germane by H or Br atoms in the gas, whose measured activation energies are 0.03 to 0.22 eV, r²SCAN+rVV10 and HSE06-D3(BJ) gave no barrier, and CCSD(T) on r²SCAN+rVV10's paths was 67% too low, so all missed our mark. The highest step of one atom's removal didn't predict the measured activation energies of eight whole etches of Si and SiO₂, and missed our mark. Three of those, all by halogens or their atoms, had a stage for which no path to a stable product was found, and the other five were off by 0.8 eV on average (about 80%). RPBE has no dispersion term, so can put a state that dispersion binds, as it does a large adsorbed molecule, far too high. The methods' agreement is therefore also counted without it. A value “on a cluster” is a hybrid's on the slab, corrected to the named method on a cluster that is cut from it, and so isn't independent of that hybrid's."}], "members": [{"member": "F", "note": "Its own record lists a doubt. A search for the etchant's first reaction there has a record of its own.", "r²SCAN+rVV10": -3.75, "HSE06-D3(BJ)": -3.52, "rev-vdW-DF2": -3.86, "RPBE": -3.37}, {"member": "Cl", "note": "Its own record lists a doubt. A search for the etchant's first reaction there has a record of its own.", "r²SCAN+rVV10": -1.64, "CCSD(T) on a cluster": -1.4, "HSE06-D3(BJ)": -1.61, "rev-vdW-DF2": -1.65, "RPBE": -1.14, "ωB97M-V on a cluster": -1.57}], "agreement": {"margin": 0.03, "all methods but RPBE and CCSD(T) on a cluster and ωB97M-V on a cluster": {"on_each_member's_sign": {"agree": 2, "disagree": 0}, "on_each_pair's_order": {"agree": 1, "disagree": 0}}, "all methods": {"on_each_member's_sign": {"agree": 2, "disagree": 0}, "on_each_pair's_order": {"agree": 1, "disagree": 0}}, "HSE06-D3(BJ) against r²SCAN+rVV10": {"on_each_member's_sign": {"agree": 2, "disagree": 0}, "on_each_pair's_order": {"agree": 1, "disagree": 0}, "mean_difference": 0.13, "mean_absolute_difference_as_percent_of_the_mean_size": 4.8, "mean_absolute_difference_in_changes_between_members_as_percent_of_their_mean_size": 9.5}, "rev-vdW-DF2 against r²SCAN+rVV10": {"on_each_member's_sign": {"agree": 2, "disagree": 0}, "on_each_pair's_order": {"agree": 1, "disagree": 0}, "mean_difference": -0.06, "mean_absolute_difference_as_percent_of_the_mean_size": 2.2, "mean_absolute_difference_in_changes_between_members_as_percent_of_their_mean_size": 4.7}, "RPBE against r²SCAN+rVV10": {"on_each_member's_sign": {"agree": 2, "disagree": 0}, "on_each_pair's_order": {"agree": 1, "disagree": 0}, "mean_difference": 0.44, "mean_absolute_difference_as_percent_of_the_mean_size": 16.3, "mean_absolute_difference_in_changes_between_members_as_percent_of_their_mean_size": 5.7}}}]}